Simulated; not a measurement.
{"formula": "Na2Ge2S5", "space_group": "Cmcm", "property": "infrared spectrum", "method": {"name": "r²SCAN, from the harmonic vibrations at Γ and the Born charges", "program": "dft", "known_error": "In our tests of r²SCAN on 200 measured infrared and Raman lines of 41 crystals, half of the frequencies were within 1.6% and nine in ten within 7%, soft ones worst, but no intensity was compared with a measurement."}, "notes": ["By symmetry, the optical modes are 16Ag + 15B1g + 10B2g + 13B3g, seen in Raman spectra alone; 13B1u + 16B2u + 13B3u, seen in infrared spectra alone; and 9Au, seen in neither.", "Only a few kinds of bond are examined in naming a mode's motion, so it may also stretch others.", "The lines are at their harmonic, transverse frequencies. Stability away from Γ wasn't calculated. Intensities are areas, averaged over directions and for a mole of the formula as it's written. A relative one has the largest as 100, and is null where symmetry forbids the line. Brackets give the direction of the field that is absorbed. Only the main shares of the kinetic energy are given.", "The remaining notes are on the crystal's structure and ground state.", "A real form can lie above another if it is made at high pressure or temperature. DFT can also misrank two forms, as r²SCAN puts rutile above anatase, and hcp Co above bcc.", "The gap in r²SCAN is typically 20 to 30% too narrow, by our tests."], "caution": "Some of these results are doubtful; see the notes after them.", "values": {"infrared_active_lines": 42, "strongest_line_cm-1": 392, "its_intensity_km_per_mol": 229, "total_intensity_km_per_mol": 1891, "highest_polar_longitudinal_frequency_cm-1": 460, "lines": [{"frequency_cm-1": 27, "symmetry": "B1g", "relative_intensity": null, "raman_active": true, "kinetic_energy": "S 49%, Ge 32%, Na 19%"}, {"frequency_cm-1": 31, "symmetry": "B1u (∥ c)", "relative_intensity": 1, "raman_active": false, "kinetic_energy": "S 48%, Ge 31%, Na 20%", "motion": "turns Ge₄S₁₀ groups"}, {"frequency_cm-1": 38, "symmetry": "B3g", "relative_intensity": null, "raman_active": true, "kinetic_energy": "S 45%, Ge 44%", "motion": "shifts Ge₄S₁₀ groups"}, {"frequency_cm-1": 40, "symmetry": "B2g", "relative_intensity": null, "raman_active": true, "kinetic_energy": "S 52%, Ge 34%", "motion": "turns Ge₄S₁₀ groups"}, {"frequency_cm-1": 46, "symmetry": "Ag", "relative_intensity": null, "raman_active": true, "kinetic_energy": "Ge 47%, S 44%", "motion": "shifts Ge₄S₁₀ groups"}, {"frequency_cm-1": 47, "symmetry": "Au", "relative_intensity": null, "raman_active": false, "kinetic_energy": "S 50%, Ge 32%, Na 17%", "motion": "turns Ge₄S₁₀ groups"}, {"frequency_cm-1": 52, "symmetry": "B1g", "relative_intensity": null, "raman_active": true, "kinetic_energy": "S 49%, Ge 40%", "motion": "shifts Ge₄S₁₀ groups"}, {"frequency_cm-1": 58, "symmetry": "B3g", "relative_intensity": null, "raman_active": true, "kinetic_energy": "S 63%, Ge 36%"}, {"frequency_cm-1": 65, "symmetry": "B3u (∥ a)", "relative_intensity": 14, "raman_active": false, "kinetic_energy": "S 40%, Na 38%, Ge 22%", "motion": "turns Ge₄S₁₀ groups"}, {"frequency_cm-1": 67, "symmetry": "B1g", "relative_intensity": null, "raman_active": true, "kinetic_energy": "Na 91%"}, {"frequency_cm-1": 71, "symmetry": "B3u (∥ a)", "relative_intensity": 28, "raman_active": false, "kinetic_energy": "Na 59%, S 24%, Ge 17%"}, {"frequency_cm-1": 73, "symmetry": "B2g", "relative_intensity": null, "raman_active": true, "kinetic_energy": "Na 99%"}, {"frequency_cm-1": 73, "symmetry": "B2u (∥ b)", "relative_intensity": 12, "raman_active": false, "kinetic_energy": "Na 77%"}, {"frequency_cm-1": 74, "symmetry": "Au", "relative_intensity": null, "raman_active": false, "kinetic_energy": "Na 71%, S 18%"}, {"frequency_cm-1": 76, "symmetry": "Ag", "relative_intensity": null, "raman_active": true, "kinetic_energy": "Na 80%"}, {"frequency_cm-1": 77, "symmetry": "B1u (∥ c)", "relative_intensity": 36, "raman_active": false, "kinetic_energy": "Na 71%, S 18%"}, {"frequency_cm-1": 81, "symmetry": "Au", "relative_intensity": null, "raman_active": false, "kinetic_energy": "Na 71%, S 19%"}, {"frequency_cm-1": 81, "symmetry": "B3g", "relative_intensity": null, "raman_active": true, "kinetic_energy": "Na 60%, S 37%"}, {"frequency_cm-1": 82, "symmetry": "B3u (∥ a)", "relative_intensity": 0, "raman_active": false, "kinetic_energy": "Na 59%, S 31%"}, {"frequency_cm-1": 87, "symmetry": "B2g", "relative_intensity": null, "raman_active": true, "kinetic_energy": "S 73%, Na 23%", "motion": "bends Ge₄S₁₀ groups"}, {"frequency_cm-1": 88, "symmetry": "B1u (∥ c)", "relative_intensity": 0, "raman_active": false, "kinetic_energy": "S 68%, Na 30%", "motion": "bends Ge₄S₁₀ groups"}, {"frequency_cm-1": 93, "symmetry": "B2u (∥ b)", "relative_intensity": 27, "raman_active": false, "kinetic_energy": "Na 65%, S 27%"}, {"frequency_cm-1": 94, "symmetry": "Ag", "relative_intensity": null, "raman_active": true, "kinetic_energy": "Na 59%, S 28%"}, {"frequency_cm-1": 96, "symmetry": "B1g", "relative_intensity": null, "raman_active": true, "kinetic_energy": "S 58%, Na 30%"}, {"frequency_cm-1": 97, "symmetry": "B2g", "relative_intensity": null, "raman_active": true, "kinetic_energy": "Na 37%, S 35%, Ge 28%", "motion": "bends Ge₄S₁₀ groups"}, {"frequency_cm-1": 100, "symmetry": "B3g", "relative_intensity": null, "raman_active": true, "kinetic_energy": "S 47%, Ge 27%, Na 26%", "motion": "bends Ge₄S₁₀ groups"}, {"frequency_cm-1": 106, "symmetry": "B1u (∥ c)", "relative_intensity": 0, "raman_active": false, "kinetic_energy": "Na 57%, S 37%"}, {"frequency_cm-1": 106, "symmetry": "Au", "relative_intensity": null, "raman_active": false, "kinetic_energy": "S 74%, Ge 26%", "motion": "bends Ge₄S₁₀ groups"}, {"frequency_cm-1": 110, "symmetry": "B1g", "relative_intensity": null, "raman_active": true, "kinetic_energy": "Na 86%"}, {"frequency_cm-1": 112, "symmetry": "B2u (∥ b)", "relative_intensity": 10, "raman_active": false, "kinetic_energy": "S 37%, Na 34%, Ge 29%", "motion": "bends Ge₄S₁₀ groups"}, {"frequency_cm-1": 113, "symmetry": "B3g", "relative_intensity": null, "raman_active": true, "kinetic_energy": "Na 69%, Ge 16%"}, {"frequency_cm-1": 113, "symmetry": "B2g", "relative_intensity": null, "raman_active": true, "kinetic_energy": "S 38%, Na 36%, Ge 26%", "motion": "bends Ge₄S₁₀ groups"}, {"frequency_cm-1": 113, "symmetry": "B1u (∥ c)", "relative_intensity": 0, "raman_active": false, "kinetic_energy": "S 35%, Na 35%, Ge 30%", "motion": "bends Ge₄S₁₀ groups"}, {"frequency_cm-1": 114, "symmetry": "B3u (∥ a)", "relative_intensity": 24, "raman_active": false, "kinetic_energy": "Na 67%, S 31%"}, {"frequency_cm-1": 116, "symmetry": "B3u (∥ a)", "relative_intensity": 2, "raman_active": false, "kinetic_energy": "S 58%, Na 23%, Ge 19%", "motion": "bends Ge₄S₁₀ groups"}, {"frequency_cm-1": 117, "symmetry": "B1g", "relative_intensity": null, "raman_active": true, "kinetic_energy": "S 39%, Na 36%, Ge 25%", "motion": "bends Ge₄S₁₀ groups"}, {"frequency_cm-1": 120, "symmetry": "Ag", "relative_intensity": null, "raman_active": true, "kinetic_energy": "Ge 37%, Na 32%, S 32%", "motion": "bends Ge₄S₁₀ groups"}, {"frequency_cm-1": 121, "symmetry": "Au", "relative_intensity": null, "raman_active": false, "kinetic_energy": "S 40%, Ge 35%, Na 25%", "motion": "bends Ge₄S₁₀ groups"}, {"frequency_cm-1": 125, "symmetry": "B2g", "relative_intensity": null, "raman_active": true, "kinetic_energy": "Na 51%, S 27%, Ge 23%"}, {"frequency_cm-1": 128, "symmetry": "Ag", "relative_intensity": null, "raman_active": true, "kinetic_energy": "Na 69%, S 16%, Ge 15%"}, {"frequency_cm-1": 129, "symmetry": "B2u (∥ b)", "relative_intensity": 1, "raman_active": false, "kinetic_energy": "Na 43%, Ge 31%, S 26%", "motion": "bends Ge₄S₁₀ groups"}, {"frequency_cm-1": 132, "symmetry": "B2u (∥ b)", "relative_intensity": 0, "raman_active": false, "kinetic_energy": "Na 67%, S 30%"}, {"frequency_cm-1": 135, "symmetry": "B1g", "relative_intensity": null, "raman_active": true, "kinetic_energy": "Na 55%, S 40%"}, {"frequency_cm-1": 137, "symmetry": "B3g", "relative_intensity": null, "raman_active": true, "kinetic_energy": "S 66%, Ge 27%", "motion": "bends Ge₄S₁₀ groups"}, {"frequency_cm-1": 141, "symmetry": "B2u (∥ b)", "relative_intensity": 6, "raman_active": false, "kinetic_energy": "S 50%, Na 28%, Ge 22%", "motion": "bends Ge₄S₁₀ groups"}, {"frequency_cm-1": 141, "symmetry": "B1u (∥ c)", "relative_intensity": 3, "raman_active": false, "kinetic_energy": "S 52%, Ge 30%, Na 18%", "motion": "bends Ge₄S₁₀ groups"}, {"frequency_cm-1": 143, "symmetry": "Ag", "relative_intensity": null, "raman_active": true, "kinetic_energy": "S 65%, Na 21%", "motion": "bends Ge₄S₁₀ groups"}, {"frequency_cm-1": 158, "symmetry": "B1g", "relative_intensity": null, "raman_active": true, "kinetic_energy": "S 63%, Ge 26%", "motion": "bends Ge₄S₁₀ groups"}, {"frequency_cm-1": 158, "symmetry": "B3u (∥ a)", "relative_intensity": 0, "raman_active": false, "kinetic_energy": "Ge 53%, S 44%", "motion": "bends Ge₄S₁₀ groups"}, {"frequency_cm-1": 160, "symmetry": "Ag", "relative_intensity": null, "raman_active": true, "kinetic_energy": "S 69%, Ge 20%", "motion": "bends Ge₄S₁₀ groups"}, {"frequency_cm-1": 161, "symmetry": "B2g", "relative_intensity": null, "raman_active": true, "kinetic_energy": "S 72%, Ge 18%", "motion": "bends Ge₄S₁₀ groups"}, {"frequency_cm-1": 163, "symmetry": "Au", "relative_intensity": null, "raman_active": false, "kinetic_energy": "S 78%", "motion": "bends Ge₄S₁₀ groups"}, {"frequency_cm-1": 165, "symmetry": "B3u (∥ a)", "relative_intensity": 33, "raman_active": false, "kinetic_energy": "S 69%, Na 29%", "motion": "bends Ge₄S₁₀ groups"}, {"frequency_cm-1": 170, "symmetry": "B1u (∥ c)", "relative_intensity": 0, "raman_active": false, "kinetic_energy": "S 61%, Na 21%, Ge 18%", "motion": "bends Ge₄S₁₀ groups"}, {"frequency_cm-1": 171, "symmetry": "B2u (∥ b)", "relative_intensity": 30, "raman_active": false, "kinetic_energy": "S 64%, Na 19%, Ge 17%", "motion": "bends Ge₄S₁₀ groups"}, {"frequency_cm-1": 171, "symmetry": "B1g", "relative_intensity": null, "raman_active": true, "kinetic_energy": "S 44%, Na 36%, Ge 20%", "motion": "bends Ge₄S₁₀ groups"}, {"frequency_cm-1": 172, "symmetry": "B3u (∥ a)", "relative_intensity": 7, "raman_active": false, "kinetic_energy": "S 68%, Ge 25%", "motion": "bends Ge₄S₁₀ groups"}, {"frequency_cm-1": 172, "symmetry": "B3g", "relative_intensity": null, "raman_active": true, "kinetic_energy": "S 65%, Na 20%, Ge 16%", "motion": "bends Ge₄S₁₀ groups"}, {"frequency_cm-1": 176, "symmetry": "B1g", "relative_intensity": null, "raman_active": true, "kinetic_energy": "S 58%, Na 23%, Ge 18%", "motion": "bends Ge₄S₁₀ groups"}, {"frequency_cm-1": 178, "symmetry": "Ag", "relative_intensity": null, "raman_active": true, "kinetic_energy": "S 78%", "motion": "bends Ge₄S₁₀ groups"}, {"frequency_cm-1": 178, "symmetry": "B2u (∥ b)", "relative_intensity": 6, "raman_active": false, "kinetic_energy": "S 61%, Na 37%", "motion": "bends Ge₄S₁₀ groups"}, {"frequency_cm-1": 179, "symmetry": "B3g", "relative_intensity": null, "raman_active": true, "kinetic_energy": "S 73%, Ge 22%", "motion": "bends Ge₄S₁₀ groups"}, {"frequency_cm-1": 181, "symmetry": "Au", "relative_intensity": null, "raman_active": false, "kinetic_energy": "S 86%", "motion": "bends Ge₄S₁₀ groups"}, {"frequency_cm-1": 181, "symmetry": "B1u (∥ c)", "relative_intensity": 1, "raman_active": false, "kinetic_energy": "S 60%, Ge 34%", "motion": "bends Ge₄S₁₀ groups"}, {"frequency_cm-1": 190, "symmetry": "Ag", "relative_intensity": null, "raman_active": true, "kinetic_energy": "Ge 56%, S 39%", "motion": "bends Ge₄S₁₀ groups"}, {"frequency_cm-1": 194, "symmetry": "B2u (∥ b)", "relative_intensity": 18, "raman_active": false, "kinetic_energy": "S 51%, Ge 44%", "motion": "bends Ge₄S₁₀ groups"}, {"frequency_cm-1": 196, "symmetry": "B3g", "relative_intensity": null, "raman_active": true, "kinetic_energy": "S 84%", "motion": "bends Ge₄S₁₀ groups"}, {"frequency_cm-1": 200, "symmetry": "B3u (∥ a)", "relative_intensity": 11, "raman_active": false, "kinetic_energy": "S 82%, Ge 16%", "motion": "bends Ge₄S₁₀ groups"}, {"frequency_cm-1": 201, "symmetry": "B1g", "relative_intensity": null, "raman_active": true, "kinetic_energy": "S 79%, Ge 19%", "motion": "bends Ge₄S₁₀ groups"}, {"frequency_cm-1": 201, "symmetry": "B2g", "relative_intensity": null, "raman_active": true, "kinetic_energy": "S 67%, Na 29%", "motion": "bends Ge₄S₁₀ groups"}, {"frequency_cm-1": 203, "symmetry": "B2u (∥ b)", "relative_intensity": 4, "raman_active": false, "kinetic_energy": "S 47%, Ge 41%", "motion": "bends Ge₄S₁₀ groups"}, {"frequency_cm-1": 204, "symmetry": "B1u (∥ c)", "relative_intensity": 50, "raman_active": false, "kinetic_energy": "S 69%, Na 28%", "motion": "bends Ge₄S₁₀ groups"}, {"frequency_cm-1": 204, "symmetry": "Ag", "relative_intensity": null, "raman_active": true, "kinetic_energy": "S 68%, Ge 31%", "motion": "bends Ge₄S₁₀ groups"}, {"frequency_cm-1": 338, "symmetry": "B1u (∥ c)", "relative_intensity": 26, "raman_active": false, "kinetic_energy": "S 86%", "motion": "stretches Ge–S"}, {"frequency_cm-1": 342, "symmetry": "Ag", "relative_intensity": null, "raman_active": true, "kinetic_energy": "S 98%", "motion": "stretches Ge–S symmetrically"}, {"frequency_cm-1": 342, "symmetry": "B2u (∥ b)", "relative_intensity": 3, "raman_active": false, "kinetic_energy": "S 98%", "motion": "stretches Ge–S symmetrically"}, {"frequency_cm-1": 343, "symmetry": "B3g", "relative_intensity": null, "raman_active": true, "kinetic_energy": "S 90%", "motion": "stretches Ge–S"}, {"frequency_cm-1": 343, "symmetry": "B3u (∥ a)", "relative_intensity": 5, "raman_active": false, "kinetic_energy": "S 90%", "motion": "stretches Ge–S"}, {"frequency_cm-1": 348, "symmetry": "B1g", "relative_intensity": null, "raman_active": true, "kinetic_energy": "S 89%", "motion": "stretches Ge–S"}, {"frequency_cm-1": 350, "symmetry": "B2u (∥ b)", "relative_intensity": 2, "raman_active": false, "kinetic_energy": "S 95%", "motion": "stretches Ge–S"}, {"frequency_cm-1": 352, "symmetry": "Ag", "relative_intensity": null, "raman_active": true, "kinetic_energy": "S 94%", "motion": "stretches Ge–S"}, {"frequency_cm-1": 356, "symmetry": "B2g", "relative_intensity": null, "raman_active": true, "kinetic_energy": "S 79%, Ge 21%", "motion": "stretches Ge–S antisymmetrically"}, {"frequency_cm-1": 357, "symmetry": "Au", "relative_intensity": null, "raman_active": false, "kinetic_energy": "S 78%, Ge 22%", "motion": "stretches Ge–S antisymmetrically"}, {"frequency_cm-1": 362, "symmetry": "B1u (∥ c)", "relative_intensity": 20, "raman_active": false, "kinetic_energy": "S 76%, Ge 24%", "motion": "stretches Ge–S antisymmetrically"}, {"frequency_cm-1": 364, "symmetry": "B3g", "relative_intensity": null, "raman_active": true, "kinetic_energy": "S 76%, Ge 24%", "motion": "stretches Ge–S antisymmetrically"}, {"frequency_cm-1": 367, "symmetry": "B1g", "relative_intensity": null, "raman_active": true, "kinetic_energy": "S 76%, Ge 24%", "motion": "stretches Ge–S antisymmetrically"}, {"frequency_cm-1": 371, "symmetry": "B3u (∥ a)", "relative_intensity": 13, "raman_active": false, "kinetic_energy": "S 77%, Ge 23%", "motion": "stretches Ge–S antisymmetrically"}, {"frequency_cm-1": 376, "symmetry": "B2g", "relative_intensity": null, "raman_active": true, "kinetic_energy": "S 57%, Ge 43%", "motion": "stretches Ge–S"}, {"frequency_cm-1": 377, "symmetry": "Au", "relative_intensity": null, "raman_active": false, "kinetic_energy": "S 57%, Ge 43%", "motion": "stretches Ge–S"}, {"frequency_cm-1": 386, "symmetry": "Ag", "relative_intensity": null, "raman_active": true, "kinetic_energy": "S 65%, Ge 35%", "motion": "stretches Ge–S"}, {"frequency_cm-1": 387, "symmetry": "B2u (∥ b)", "relative_intensity": 79, "raman_active": false, "kinetic_energy": "S 62%, Ge 37%", "motion": "stretches Ge–S"}, {"frequency_cm-1": 387, "symmetry": "Ag", "relative_intensity": null, "raman_active": true, "kinetic_energy": "S 58%, Ge 42%", "motion": "stretches Ge–S"}, {"frequency_cm-1": 392, "symmetry": "B1u (∥ c)", "relative_intensity": 100, "raman_active": false, "kinetic_energy": "S 76%, Ge 24%", "motion": "stretches Ge–S antisymmetrically"}, {"frequency_cm-1": 394, "symmetry": "B1g", "relative_intensity": null, "raman_active": true, "kinetic_energy": "S 73%, Ge 27%", "motion": "stretches Ge–S antisymmetrically"}, {"frequency_cm-1": 399, "symmetry": "B2u (∥ b)", "relative_intensity": 42, "raman_active": false, "kinetic_energy": "S 60%, Ge 40%", "motion": "stretches Ge–S"}, {"frequency_cm-1": 401, "symmetry": "B3g", "relative_intensity": null, "raman_active": true, "kinetic_energy": "S 72%, Ge 28%", "motion": "stretches Ge–S antisymmetrically"}, {"frequency_cm-1": 402, "symmetry": "B3u (∥ a)", "relative_intensity": 88, "raman_active": false, "kinetic_energy": "S 71%, Ge 28%", "motion": "stretches Ge–S antisymmetrically"}, {"frequency_cm-1": 434, "symmetry": "B1u (∥ c)", "relative_intensity": 48, "raman_active": false, "kinetic_energy": "S 70%, Ge 30%", "motion": "stretches Ge–S"}, {"frequency_cm-1": 436, "symmetry": "B3g", "relative_intensity": null, "raman_active": true, "kinetic_energy": "S 69%, Ge 31%", "motion": "stretches Ge–S"}, {"frequency_cm-1": 445, "symmetry": "Ag", "relative_intensity": null, "raman_active": true, "kinetic_energy": "S 70%, Ge 30%", "motion": "stretches Ge–S"}, {"frequency_cm-1": 451, "symmetry": "B3u (∥ a)", "relative_intensity": 38, "raman_active": false, "kinetic_energy": "S 69%, Ge 31%", "motion": "stretches Ge–S"}, {"frequency_cm-1": 451, "symmetry": "B2u (∥ b)", "relative_intensity": 32, "raman_active": false, "kinetic_energy": "S 69%, Ge 31%", "motion": "stretches Ge–S"}, {"frequency_cm-1": 453, "symmetry": "B1g", "relative_intensity": null, "raman_active": true, "kinetic_energy": "S 69%, Ge 31%", "motion": "stretches Ge–S"}, {"frequency_cm-1": 454, "symmetry": "B2u (∥ b)", "relative_intensity": 4, "raman_active": false, "kinetic_energy": "S 67%, Ge 33%", "motion": "stretches Ge–S"}, {"frequency_cm-1": 457, "symmetry": "Ag", "relative_intensity": null, "raman_active": true, "kinetic_energy": "S 67%, Ge 33%", "motion": "stretches Ge–S"}]}, "structure": {"cell": {"a": 12.898, "b": 12.924, "c": 10.589}, "sites": [["Na", "8e", 0.1486, 0, 0], ["Na", "8g", 0.1635, 0.2524, 0.25], ["Ge", "8f", 0, 0.2554, 0.5807], ["Ge", "8g", 0.1384, 0.546, 0.25], ["S", "4c", 0, 0.4436, 0.25], ["S", "4c", 0, 0.8462, 0.25], ["S", "8f", 0, 0.1571, 0.0829], ["S", "8g", 0.2255, 0.9522, 0.25], ["S", "16h", 0.1446, 0.3524, 0.5779]], "relaxed_in": "r²SCAN", "starting_structure": "a measured one from the Crystallography Open Database"}, "ground_state": {"method": "r²SCAN", "program": "dft", "energy_above_hull_meV_per_atom": 7, "magnetic_order": "none"}, "notes_on_the_results": {"notes": ["The second strongest line, at 402 cm⁻¹, is 88% as strong as the strongest, so a small error could make them change places.", "The Born charges, as means over directions and each element's atoms, are 1.28 for Na, 2.30 for Ge and −1.43 for S. A line's dipole needn't follow from the mean Born charges, since their principal values run from 1.00 to 1.58 for Na and from −2.32 to −0.64 for S.", "The remaining notes are on the crystal's structure and ground state.", "The crystal lies 7 meV per atom above another structure of this formula, one built by analogy with a form of Na₂Ge₂Se₅, in space group Pna2_1."]}, "run_times": {"this_property": ["r²SCAN DFPT Γ-point phonons, permittivity and Born charges with their ground state (36 atoms, 16 k-points, further k-points of its own for the field's response): 5.3 min on 16 vCPUs (Intel Xeon)."]}}